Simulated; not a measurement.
{"formula": "KLiPbSe2", "space_group": "C2/m", "property": "orbital make-up of the electronic states", "method": {"name": "r²SCAN+rVV10, with Löwdin's projections of the states", "program": "our DFT code", "known_error": "In our tests on 61 crystals, our DFT code and VASP agreed within 0.05 eV on a centre and 1 point on a share nine times in ten, but another choice of orbitals often changes a share by 10 to 60% of itself, and typically moves a centre by 0.1 eV, or by 0.3 for an early metal's d and 0.7 for a metal's p."}, "notes": ["Our DFT code projects the states on free atoms' orbitals, made orthogonal by Löwdin's method, and our own script averages over energy, so counts and shares are approximate.", "A shell's centre is the mean energy of the middle 80% of its filled states, over all its element's atoms, and its marks are the means around their 10% and 90% points. Its count includes its share of the bonds, so a formally empty shell has one too.", "Energies are from the valence-band top, and states are counted down to −17 eV. A shell may have gaps between its marks, so its centre is a mean and needn't be a level. Weight in a distant band can pull a mark far out, and the centre too.", "The shares of the highest filled and the lowest empty state are means over any states that are degenerate with them. Those within 0.3 eV can differ, since a flatter band nearby can outweigh that state.", "The rest of the states lies in shells that aren't named, such as most elements' outer s, or in no orbital, as between the atoms. Most metals' empty p shells aren't projected on, so their neighbours' counts and shares take in part of that weight.", "These states are calculated without spin–orbit coupling, which would split Pb 6p and Se 4p.", "The remaining notes are on the crystal's structure and ground state.", "Without spin–orbit coupling, the gap in r²SCAN+rVV10 of a compound of Pb, Bi or Po can be far wider than the real one, as it is in PbTe and Bi₂Te₃.", "With spin–orbit coupling a gap in r²SCAN+rVV10 is usually too narrow, so it needn't be nearer the real one than the gap without."], "caution": "The crystal's structure or ground state is in some doubt; see the notes after the results.", "values": {"filled_shells": {"K 3p": {"electrons_per_atom": 6.0, "centre_eV": -13.57, "lower_mark_eV": -13.7, "upper_mark_eV": -13.4}, "Pb 6s": {"electrons_per_atom": 1.9, "centre_eV": -7.1, "lower_mark_eV": -9.5, "upper_mark_eV": -2.5}, "Pb 6p": {"electrons_per_atom": 1.7, "centre_eV": null, "lower_mark_eV": null, "upper_mark_eV": -1.0}, "Se 4p": {"electrons_per_atom": 5.0, "centre_eV": -1.46, "lower_mark_eV": -3.1, "upper_mark_eV": -0.4}}, "shares_within_0.3_eV_of_the_valence_band_top_percent": {"Se 4p": 86, "Pb 6s": 8, "Pb 6p": 4, "the rest": 3}, "shares_within_0.3_eV_of_the_conduction_band_bottom_percent": {"Pb 6p": 59, "Se 4p": 8, "Pb 6s": 2, "the rest": 31}, "shares_of_the_highest_filled_state_percent": {"Se 4p": 88, "Pb 6s": 8, "Pb 6p": 2, "the rest": 2}, "shares_of_the_lowest_empty_state_percent": {"Pb 6p": 60, "Se 4p": 2, "Pb 6s": 2, "the rest": 36}}, "structure": {"cell": {"a": 15.182, "b": 4.343, "c": 8.814, "beta": 82.56}, "sites": [["K", "4i", 0.1954, 0, 0.201], ["Li", "4i", 0.1901, 0, 0.5794], ["Pb", "4i", 0.4648, 0, 0.2408], ["Se", "4i", 0.1355, 0, 0.8662], ["Se", "4i", 0.3632, 0, 0.5265]], "relaxed_in": "r²SCAN+rVV10", "starting_structure": "a calculated one from the Alexandria database"}, "ground_state": {"method": "r²SCAN+rVV10", "program": "our DFT code", "energy_above_hull_meV_per_atom": 55, "magnetic_order": "none"}, "notes_on_the_results": {"notes": ["Part of Pb 6p lies far down, among the s bands, which pull its lower mark down to −9.7 eV, and can pull its centre too, which comes out at −2.63 eV, so neither is given as a value.", "The highest energy at which K 3p holds most of the states is −13.47 eV, and the next band begins 0.95 eV above that.", "The remaining notes are on the crystal's structure and ground state.", "The crystal's relaxation moved far from the starting structure."]}, "run_times": {"this_property": ["Our DFT code, r²SCAN+rVV10 single point with density of states (10 atoms, 108 k-points, 1,183-point k-mesh for the density of states): 35 s on 16 vCPUs (Intel Xeon)."]}}